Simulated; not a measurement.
{"formula": "MgHf3Ir4", "space_group": "R-3m", "property": "electric field gradients and quadrupole couplings", "method": {"name": "r²SCAN", "program": "dft", "known_error": "These runs use the DFT code's usual PAW data, as the ground state did."}, "notes": ["The gradients are for atoms at rest. Vzz is the tensor's principal value of largest size. A coupling is the size of eQVzz/h, for the isotope's tabulated quadrupole moment Q (Stone, IAEA, INDC(NDS)-0833, 2021). A site's number counts its element's sites in the structure's order.", "Spin–orbit coupling is left out, which can move the gradients at and beside Hf and Ir. In our tests it moved some heavy elements' by next to nothing, and Bi's in Bi₂Se₃ by over half.", "The gradients are those of the magnetic state, whose order, uneven filling of the orbitals or slight distortion can give a site a gradient or an asymmetry that the structure's symmetry forbids. Where it makes a site's atoms differ, the largest is given. An NQR line leaves out the hyperfine field of that order, which would split it.", "The remaining notes are on the crystal's structure and ground state.", "The magnetic orders were compared without spin–orbit coupling, which is strong on Ir, and can change which is lowest."], "caution": "Some of these results are doubtful; see the notes after them.", "structure": {"cell": {"a": 4.578, "c": 22.417}, "sites": [["Mg", "3a", 0, 0, 0], ["Hf", "3b", 0, 0, 0.5], ["Hf", "6c", 0, 0, 0.2545], ["Ir", "6c", 0, 0, 0.1282], ["Ir", "6c", 0, 0, 0.3782]], "relaxed_in": "r²SCAN", "starting_structure": "a calculated one from the Alexandria database"}, "values": {"sites": {"Mg": {"Vzz_1e21_V_per_m2": 0.22, "asymmetry": 0.0, "isotope": "25Mg", "quadrupole_coupling_size_MHz": 1.06, "highest_NQR_line_MHz": 0.319}, "Hf1": {"Vzz_1e21_V_per_m2": -2.06, "asymmetry": 0.0, "isotope": "177Hf", "quadrupole_coupling_size_MHz": 168, "highest_NQR_line_MHz": 35.9}, "Hf2": {"Vzz_1e21_V_per_m2": 0.69, "asymmetry": 0.0, "isotope": "177Hf", "quadrupole_coupling_size_MHz": 56.6, "highest_NQR_line_MHz": 12.1}, "Ir1": {"Vzz_1e21_V_per_m2": -1.05, "asymmetry": 0.0, "Vzz_axis": "along c (along its bonds to Hf and Mg)", "isotope": "191Ir", "quadrupole_coupling_size_MHz": 20.8, "highest_NQR_line_MHz": 10.4}, "Ir2": {"Vzz_1e21_V_per_m2": 4.21, "asymmetry": 0.0, "Vzz_axis": "along c (towards a neighbouring Hf)", "isotope": "191Ir", "quadrupole_coupling_size_MHz": 83.0, "highest_NQR_line_MHz": 41.5}}}, "ground_state": {"method": "r²SCAN", "program": "dft", "energy_above_hull_meV_per_atom": 55, "magnetic_order": "ferromagnetic", "kind_of_order_is_decided_in_this_method": false}, "notes_on_the_results": {"notes": ["By Löwdin's projections in the DFT code, Ir1's d orbitals hold 8.04 electrons, and dxy + dx²−y² − (dxz + dyz)/2 − dz² is −0.06, with z along the axis of Vzz; Ir2's d orbitals hold 8.14 electrons, and dxy + dx²−y² − (dxz + dyz)/2 − dz² is +0.07, with z along the axis of Vzz. These counts move charge from anions to cations, so they compare only between sites with like neighbours, and to about 0.03 electron. A positive imbalance makes Vzz more positive, but uneven p orbitals, which aren't counted, often outweigh it.", "The gradient at Ir1 and Ir2 is less sure than the known error says.", "At Mg, Hf1 and Hf2, a coarser mesh of k-points may change the gradient by up to a quarter, or by 0.04 × 10²¹ V/m² where it is small.", "The remaining notes are on the crystal's structure and ground state.", "The magnetic order is undecided, since the lowest states are too close to rank with confidence. DFT often gives a metal weak moments that the real one lacks, so this one's may not be real."]}, "run_times": {"this_property": ["r²SCAN single point with electric field gradients (8 atoms, 2,916 k-points, spin-polarised): 1.7 min on 16 vCPUs (Intel Xeon).", "r²SCAN single point with electric field gradients on a coarser k-mesh as a check (8 atoms, 1,372 k-points, spin-polarised): 97 s on 16 vCPUs (Intel Xeon).", "r²SCAN single point (8 atoms, 864 k-points, spin-polarised): 37 s on 16 vCPUs (AMD EPYC).", "Together these used 63 vCPU-minutes."]}}